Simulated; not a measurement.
{"material": "amorphous SiO₂/largely crystalline HfO₂ with an oxide layer of 75% Rb and 25% Ta", "family": "dipole layers between amorphous silica and largely crystalline hafnia", "design": {"dopant": "Ta", "codopant": "Rb", "share": 75}, "added_cations_1e14_per_cm2": {"Rb": 5.44, "Ta": 1.81}, "method": "Learned potentials made this structure. NEP89 quenched the two films, and PET-MAD relaxed them, and then, with every mass set to 25 u, melted the middle of the stack at 5000 K, held it at 3200 K for 4.5 ps, cooled it to 1400 K in 9 ps and then to 100 K, and relaxed it. r²SCAN at 500 eV (PAW, Γ point, dipole correction) then relaxed it for up to 12 steps, towards 0.12 eV/Å. Atoms tagged 0 stayed where the potentials put them, and those tagged 2 moved as one body. The undoped stacks' and crystalline oxides' values were calculated beforehand in the DFT code, with the same PAW files. A threshold shift is the vacuum step of a blank, which is the same stack with a layer of HfO₂, less this stack's.", "check_against_measurements": "This method missed its check: for six elements, differences between mean shifts were 0.32 V off, where 0.25 was allowed and predicting no change gives 0.44. That supports a large change's direction, and not its size. The other quantities are unchecked. No measured shift was compared for Rb.", "limits": "There is no silicon channel, gate metal or fixed charge, and the layer was put at the interface by hand. The potentials have no explicit long-range electrostatics. PET-MAD's energies favour large dipoles more than r²SCAN's do, so it probably exaggerates differences between layers. The slab's free faces can set its gap. The melt's height is fixed by an assumed volume for each oxide, which the added thickness mostly repeats.", "note": "This is one small glass. Its step scatters from glass to glass by 0.6 to 1.2 V, depending on the layer, so only the mean of many is a prediction. A state's shares are as the DFT code divides it among the atoms, and another division would give other shares.", "zero_of_the_shifts": "The blank only adds HfO₂ to HfO₂, which should shift nothing, yet its vacuum step lies 0.26 ± 0.05 V from that of the stack with no layer, for an unknown cause. So the zero of these shifts is unsure by about that much, and those from the blank were mostly more negative than the measured ones.", "threshold_shift_of_all_cells_V": {"mean": -1.514, "standard_error": 0.102, "cells": 122, "mean_from_the_stack_with_no_layer": -1.242}, "r2SCAN": {"vacuum_step_hafnia_less_silica_eV": 0.824, "slab_gap_eV": 3.213, "highest_filled_state_shares": {"O": 0.95, "Si": 0.0, "Hf": 0.05, "Rb": 0.0, "Ta": 0.0}, "lowest_empty_state_shares": {"O": 0.67, "Si": 0.28, "Hf": 0.0, "Rb": 0.05, "Ta": 0.0}, "threshold_shift_V": -1.774, "largest_force_left_eV_per_angstrom": 0.105, "dopants": {"Rb": {"effective_coordination_number": 4.63, "oxygen_bond_angstrom": 2.826, "share_of_its_oxygens_on_Si": 0.3, "share_of_its_oxygens_on_Hf": 0.55}, "Ta": {"effective_coordination_number": 4.2, "oxygen_bond_angstrom": 1.889, "share_of_its_oxygens_on_Si": 0.11, "share_of_its_oxygens_on_Hf": 0.56}}, "Si_O_Si_bridges": 47, "oxygens_on_one_Si": 2, "O_O_bonds": 0}, "structure_from_the_learned_potentials": {"cell_angstrom": [10.5, 10.5, 29.0], "elements": "O O O O Si O O Si O O O Si O O Si O O Si O O O O O O O O O O Si O Si O Si O O Si O Si O O O O Si O Si O O Si O O Si Si Si O O Si O O O O O Si Si O Si Si O Si Si Si O O O O O O O O O O Hf Hf Hf Hf Hf O Hf O O Hf Hf O O O O O O O O Hf O O O Hf Hf O Hf O O Hf Hf O Hf O O Hf O O O O O O Hf O O Hf Hf Hf O O Hf Hf Hf O Hf O O O O O O O O O Rb O O O Rb O Rb O Rb O O Ta Rb Rb Ta O", "tags": "0100001010110000100011001011011001110111011010101010100011111110001101102121212122212111221212222211221212211112222121111221121121112222111112211111111111111111", "positions_angstrom": [[1.927, 1.31, 7.429], [7.365, 8.783, 12.278], [3.949, 4.829, 5.658], [0.362, 1.265, 5.308], [1.901, 1.433, 5.796], [4.692, 8.739, 5.174], [6.348, 6.301, 12.344], [2.369, 4.428, 5.788], [0.584, 1.67, 11.911], [0.579, 6.617, 7.232], [0.456, 6.732, 11.497], [5.518, 5.261, 11.418], [9.398, 4.539, 7.009], [5.057, 4.369, 7.859], [8.849, 8.543, 5.854], [2.846, 0.21, 5.282], [0.91, 9.354, 11.843], [0.757, 1.27, 8.546], [10.086, 7.746, 5.133], [2.122, 8.178, 5.653], [9.142, 0.07, 11.419], [8.876, 6.462, 9.83], [7.41, 8.107, 5.221], [7.438, 3.297, 8.234], [4.158, 6.009, 10.928], [5.612, 6.641, 6.468], [4.93, 7.892, 9.277], [2.55, 7.983, 10.388], [5.364, 5.053, 6.428], [10.291, 4.229, 11.427], [3.771, 2.909, 12.397], [6.166, 9.104, 7.292], [8.04, 3.655, 6.757], [3.522, 2.88, 13.976], [0.501, 5.201, 9.309], [9.034, 7.961, 9.044], [9.86, 1.13, 7.741], [0.234, 0.214, 11.271], [4.239, 1.467, 11.693], [0.803, 2.649, 9.468], [2.357, 2.89, 5.235], [7.943, 8.974, 9.719], [6.086, 7.883, 12.807], [6.804, 4.389, 5.947], [0.912, 3.03, 11.043], [1.598, 4.3, 7.244], [6.673, 0.526, 11.083], [5.981, 8.136, 5.984], [2.405, 3.443, 11.591], [1.528, 5.65, 5.033], [5.285, 1.094, 10.471], [9.491, 1.085, 6.154], [6.07, 3.745, 8.964], [8.904, 10.156, 5.702], [3.611, 9.394, 7.48], [0.962, 7.053, 5.715], [5.01, 3.945, 12.19], [0.05, 8.326, 9.505], [5.408, 2.452, 9.634], [0.83, 0.201, 9.742], [6.4, 4.809, 10.142], [7.758, 9.814, 11.104], [4.086, 7.593, 10.618], [8.875, 8.168, 7.428], [4.966, 9.235, 8.371], [0.256, 5.11, 7.747], [4.766, 8.365, 11.887], [10.143, 5.661, 10.568], [3.306, 9.262, 5.88], [1.01, 8.114, 10.799], [4.845, 10.469, 9.41], [8.444, 2.309, 5.934], [2.526, 6.562, 23.905], [2.512, 0.215, 20.278], [2.522, 1.312, 23.908], [5.796, 4.119, 16.271], [6.024, 9.002, 23.963], [9.511, 2.712, 20.182], [4.271, 1.352, 21.953], [4.249, 5.358, 18.343], [9.525, 5.191, 22.433], [4.274, 2.605, 23.537], [0.775, 7.854, 23.535], [9.51, 4.137, 18.774], [7.773, 7.855, 23.535], [4.413, 8.138, 18.28], [0.775, 6.846, 19.775], [9.509, 0.201, 20.242], [7.773, 1.355, 21.952], [0.774, 2.604, 23.536], [0.771, 1.538, 19.798], [2.525, 9.002, 23.967], [0.622, 2.949, 18.239], [0.776, 4.076, 22.147], [0.77, 1.353, 21.951], [2.525, 3.753, 23.965], [9.523, 6.559, 23.905], [7.771, 6.604, 21.95], [5.876, 8.086, 14.339], [2.568, 9.399, 18.516], [6.022, 6.561, 23.905], [9.524, 3.75, 23.958], [2.527, 7.947, 19.968], [2.527, 10.441, 22.438], [9.449, 9.403, 18.56], [6.024, 1.312, 23.908], [6.024, 5.191, 22.434], [7.871, 2.967, 18.224], [9.504, 5.441, 20.318], [7.744, 6.818, 19.82], [4.257, 1.562, 19.791], [7.774, 9.327, 22.147], [6.024, 10.441, 22.437], [9.525, 8.999, 23.958], [6.025, 3.753, 23.962], [7.765, 1.583, 19.803], [4.272, 6.602, 21.948], [7.826, 5.452, 18.276], [9.494, 7.933, 20.011], [0.558, 7.196, 15.107], [6.053, 5.414, 20.208], [4.274, 4.075, 22.148], [4.274, 7.853, 23.535], [6.023, 0.219, 20.351], [2.544, 2.718, 19.875], [7.775, 2.605, 23.536], [6.001, 9.373, 18.819], [6.087, 4.167, 18.462], [4.274, 9.325, 22.148], [2.493, 5.439, 20.247], [2.426, 4.178, 18.452], [4.264, 6.763, 19.82], [9.526, 10.44, 22.435], [0.778, 9.327, 22.149], [2.525, 5.19, 22.435], [7.774, 4.077, 22.146], [6.014, 7.954, 20.244], [4.33, 2.822, 18.005], [5.993, 2.719, 19.924], [7.665, 0.186, 18.345], [9.458, 9.337, 16.524], [9.524, 1.308, 23.908], [0.773, 6.602, 21.951], [4.869, 1.285, 15.732], [8.114, 6.799, 15.792], [0.789, 0.201, 18.298], [2.499, 9.15, 16.501], [7.628, 8.191, 18.271], [0.645, 1.907, 15.743], [0.713, 5.427, 18.313], [3.491, 10.136, 13.97], [2.627, 3.867, 16.388], [1.483, 5.118, 13.904], [4.316, 0.125, 18.407], [0.77, 10.064, 14.516], [0.695, 8.848, 15.848], [4.015, 6.805, 15.96], [7.327, 0.117, 15.283], [4.343, 2.978, 15.988], [0.716, 8.198, 18.181]]}, "structure_after_r2SCAN": {"cell_angstrom": [10.5, 10.5, 29.0], "elements": "O O O O Si O O Si O O O Si O O Si O O Si O O O O O O O O O O Si O Si O Si O O Si O Si O O O O Si O Si O O Si O O Si Si Si O O Si O O O O O Si Si O Si Si O Si Si Si O O O O O O O O O O Hf Hf Hf Hf Hf O Hf O O Hf Hf O O O O O O O O Hf O O O Hf Hf O Hf O O Hf Hf O Hf O O Hf O O O O O O Hf O O Hf Hf Hf O O Hf Hf Hf O Hf O O O O O O O O O Rb O O O Rb O Rb O Rb O O Ta Rb Rb Ta O", "tags": "0100001010110000100011001011011001110111011010101010100011111110001101102121212122212111221212222211221212211112222121111221121121112222111112211111111111111111", "positions_angstrom": [[1.927, 1.31, 7.429], [7.138, 8.742, 12.279], [3.949, 4.829, 5.658], [0.362, 1.265, 5.308], [1.901, 1.433, 5.796], [4.692, 8.739, 5.174], [6.187, 6.243, 12.321], [2.369, 4.428, 5.788], [0.432, 1.636, 11.86], [0.579, 6.617, 7.232], [0.35, 6.703, 11.477], [5.395, 5.187, 11.389], [9.398, 4.539, 7.009], [5.057, 4.369, 7.859], [8.849, 8.543, 5.854], [2.846, 0.21, 5.282], [0.935, 9.33, 11.782], [0.757, 1.27, 8.546], [10.086, 7.746, 5.133], [2.122, 8.178, 5.653], [9.09, -0.098, 11.388], [8.802, 6.414, 9.767], [7.41, 8.107, 5.221], [7.438, 3.297, 8.234], [4.084, 5.908, 10.758], [5.612, 6.641, 6.468], [4.868, 7.853, 9.204], [2.435, 7.86, 10.252], [5.364, 5.053, 6.428], [10.133, 4.177, 11.349], [3.605, 2.851, 12.336], [6.166, 9.104, 7.292], [8.04, 3.655, 6.757], [3.228, 2.782, 13.871], [0.481, 5.215, 9.306], [8.936, 7.939, 9.053], [9.86, 1.13, 7.741], [0.167, 0.15, 11.234], [4.132, 1.434, 11.628], [0.719, 2.654, 9.419], [2.357, 2.89, 5.235], [7.802, 8.905, 9.722], [5.859, 7.814, 12.776], [6.804, 4.389, 5.947], [0.783, 3.001, 11.0], [1.598, 4.3, 7.244], [6.638, 0.529, 11.087], [5.981, 8.136, 5.984], [2.272, 3.413, 11.504], [1.528, 5.65, 5.033], [5.24, 1.078, 10.476], [9.491, 1.085, 6.154], [6.056, 3.708, 8.965], [8.904, 10.156, 5.702], [3.611, 9.394, 7.48], [0.962, 7.053, 5.715], [4.846, 3.894, 12.169], [-0.071, 8.344, 9.529], [5.383, 2.4, 9.58], [0.818, 0.191, 9.723], [6.373, 4.721, 10.182], [7.643, 9.744, 11.125], [3.976, 7.495, 10.503], [8.875, 8.168, 7.428], [4.966, 9.235, 8.371], [0.256, 5.11, 7.747], [4.577, 8.265, 11.801], [10.059, 5.632, 10.541], [3.306, 9.262, 5.88], [0.936, 8.061, 10.77], [4.838, 10.431, 9.422], [8.444, 2.309, 5.934], [1.785, 5.924, 23.766], [1.778, -0.425, 20.128], [1.781, 0.674, 23.769], [5.153, 3.591, 16.2], [5.282, 8.364, 23.825], [8.777, 2.083, 20.064], [3.53, 0.714, 21.815], [3.505, 4.747, 18.198], [8.783, 4.552, 22.295], [3.533, 1.967, 23.399], [0.034, 7.216, 23.396], [8.78, 3.5, 18.667], [7.032, 7.216, 23.396], [3.69, 7.509, 18.146], [0.03, 6.215, 19.638], [8.79, -0.428, 20.086], [7.032, 0.716, 21.814], [0.033, 1.966, 23.397], [0.051, 0.894, 19.668], [1.783, 8.364, 23.828], [-0.1, 2.321, 18.136], [0.034, 3.438, 22.008], [0.029, 0.715, 21.813], [1.783, 3.115, 23.826], [8.782, 5.92, 23.767], [7.03, 5.966, 21.812], [5.521, 7.952, 14.292], [1.844, 8.759, 18.372], [5.281, 5.923, 23.766], [8.783, 3.112, 23.82], [1.781, 7.314, 19.812], [1.785, 9.802, 22.3], [8.713, 8.775, 18.432], [5.282, 0.674, 23.769], [5.283, 4.553, 22.296], [7.148, 2.329, 18.092], [8.779, 4.822, 20.181], [7.016, 6.196, 19.699], [3.538, 0.924, 19.666], [7.032, 8.689, 22.009], [5.283, 9.803, 22.299], [8.783, 8.36, 23.82], [5.283, 3.114, 23.823], [7.036, 0.955, 19.682], [3.531, 5.964, 21.81], [7.107, 4.825, 18.166], [8.762, 7.313, 19.881], [-0.314, 6.614, 14.935], [5.31, 4.796, 20.072], [3.532, 3.437, 22.009], [3.532, 7.215, 23.397], [5.284, -0.41, 20.207], [1.828, 2.083, 19.744], [7.033, 1.967, 23.397], [5.271, 8.741, 18.696], [5.381, 3.55, 18.377], [3.533, 8.687, 22.01], [1.749, 4.808, 20.101], [1.694, 3.555, 18.357], [3.526, 6.135, 19.687], [8.784, 9.802, 22.297], [0.037, 8.689, 22.01], [1.783, 4.552, 22.296], [7.032, 3.439, 22.008], [5.282, 7.33, 20.109], [3.65, 2.214, 17.904], [5.277, 2.092, 19.818], [6.93, -0.438, 18.217], [8.739, 8.791, 16.386], [8.783, 0.67, 23.769], [0.032, 5.963, 21.812], [4.142, 0.782, 15.533], [7.433, 6.218, 15.7], [0.088, -0.425, 18.135], [1.794, 8.431, 16.347], [6.904, 7.563, 18.137], [-0.158, 1.224, 15.738], [-0.018, 4.798, 18.168], [2.893, 9.571, 13.972], [1.9, 3.211, 16.267], [0.757, 4.458, 14.129], [3.581, -0.498, 18.255], [0.103, 9.465, 14.403], [-0.039, 8.228, 15.724], [3.608, 6.285, 15.792], [6.713, -0.145, 15.396], [3.681, 2.471, 15.916], [-0.041, 7.566, 18.018]]}, "run_times": ["melt and quench of 2 cells with the learned potential PET-MAD, 64 runs (160 atoms): 2,483 to 6,581 s each on 4 vCPUs (AMD EPYC, Intel Xeon).", "r²SCAN relaxation, 122 runs (160 atoms): 119 to 1,539 s each on 16 vCPUs (AMD EPYC, Intel Xeon).", "HSE06 single point, 3 runs (160 atoms): 380 to 467 s each on 16 vCPUs (AMD EPYC)."]}